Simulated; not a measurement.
{"formula": "MgZrN2", "space_group": "Pnma", "property": "dielectric response", "method": {"name": "r²SCAN perturbation theory, at 0 K", "program": "dft"}, "notes": ["The indices and the reflectance, at normal incidence, hold well below the gap and above the vibrations, and the polarisability is by Clausius and Mossotti's relation. A single permittivity is a mean over directions, and the single index and the reflectance follow from the mean electronic permittivity. The principal indices are listed lowest first, and the birefringence is their spread.", "Tensors have x along a and y in the plane of a and b, and a Born tensor is that of the atom at its site's listed position, with a row for each direction of the field. An element's sites are numbered in the structure's order.", "The listed frequencies are harmonic, at Γ and transverse, with each degenerate set given once. Stability away from Γ wasn't calculated.", "The remaining notes are on the crystal's structure and ground state.", "The gap in r²SCAN is typically 20 to 30% too narrow, by our tests."], "caution": "Some of these results are doubtful; see the notes after them.", "structure": {"cell": {"a": 6.426, "b": 4.468, "c": 7.4}, "sites": [["Mg", "4c", 0.0786, 0.25, 0.119], ["Zr", "4c", 0.0893, 0.25, 0.6308], ["N", "4c", 0.4172, 0.25, 0.6302], ["N", "4c", 0.4194, 0.25, 0.1154]], "relaxed_in": "r²SCAN", "starting_structure": "a calculated one from the Materials Project"}, "values": {"static_permittivity": 21.8, "electronic_permittivity": 6.2, "ionic_permittivity": 15.6, "refractive_index": 2.49, "principal_refractive_indices": [2.397, 2.447, 2.623], "birefringence": 0.227, "reflectance_below_the_gap": 0.182, "electronic_polarisability_Å3_per_formula_unit": 8.04, "static_permittivity_tensor": [[12.2, 0, 0], [0, 41.2, 0], [0, 0, 12.0]], "electronic_permittivity_tensor": [[5.99, 0, 0], [0, 6.88, 0], [0, 0, 5.74]], "born_charges_e": [{"site": "Mg", "mean": 1.91, "tensor": [[1.76, 0, 0.22], [0, 1.97, 0], [-0.11, 0, 2.01]]}, {"site": "Zr", "mean": 4.56, "tensor": [[4.3, 0, -0.57], [0, 5.67, 0], [0.46, 0, 3.73]]}, {"site": "N1", "mean": -3.18, "tensor": [[-4.02, 0, -0.83], [0, -2.67, 0], [-1.12, 0, -2.84]]}, {"site": "N2", "mean": -3.3, "tensor": [[-2.04, 0, 0.35], [0, -4.97, 0], [0.84, 0, -2.89]]}], "infrared_active_frequencies_cm-1": [102, 158, 231, 281, 314, 317, 326, 328, 420, 435, 466, 487, 487, 536, 573, 643, 721], "permittivity_that_each_adds": [0.01, 0.05, 7.93, 0.02, 0.0, 0.14, 3.0, 0.0, 0.41, 0.54, 0.23, 0.49, 0.48, 1.1, 1.07, 0.07, 0.04], "other_optical_frequencies_cm-1": [140, 147, 190, 207, 224, 257, 275, 280, 281, 303, 329, 331, 333, 333, 364, 396, 398, 417, 425, 453, 517, 541, 558, 560, 561, 597, 602, 735], "highest_polar_longitudinal_frequency_cm-1": 769}, "ground_state": {"method": "r²SCAN", "program": "dft", "energy_above_hull_meV_per_atom": 41, "magnetic_order": "none"}, "notes_on_the_results": {"notes": ["The k-mesh may be coarse for the vibrations. It wasn't refined further, since a small error in their forces would change the static permittivity by under 4%.", "Of the 15.6 that the ions add to the mean permittivity, 7.93 comes from the vibration at 231 cm⁻¹ (kinetic energy 50% N, 35% Zr and 15% Mg) and 3.00 from that at 326 cm⁻¹ (68% Mg and 31% N). The polar vibrations' mean frequency, weighted by what each adds and taken over inverse squares, is 281 cm⁻¹.", "The lowest optical vibration's kinetic energy is 63% Zr, 21% N and 16% Mg, and the highest one's 94% N.", "The structure's symmetry forbids piezoelectricity.", "The remaining notes are on the crystal's structure and ground state.", "The crystal lies 41 meV per atom above another structure of this formula, one from the Materials Project in space group I4_1/amd."], "on_the_method": {"known_error": "In our tests against measurements, in r²SCAN, electronic permittivities over 5, in transition metals' compounds, were typically 16% too high (12 crystals), and static ones from 20 to 40 were 16% off (20, mostly measured at room temperature)."}}, "run_times": {"this_property": ["r²SCAN DFPT Γ-point phonons, permittivity and Born charges with their ground state (16 atoms, 72 k-points, further k-points of its own for the field's response): 57 s on 16 vCPUs (AMD EPYC)."]}}